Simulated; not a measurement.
{"series": "A molecule breaks one of a surface atom's bonds (the etchant: HF; the proton's relay: none; the surface: Si(110), with one F on each top Si atom; the site: 1; the atom's end groups at first: F; the kind of bond: one to the solid; the earlier steps' gas: F₂)", "what_changes": "the number of earlier steps on that atom, and where an atom has unlike bonds the one that breaks", "about": "These values are gathered from the members' own records, and the series may have further members that aren't given here. A pair of members is compared in the methods that have both. The methods disagree on it if two put it in opposite orders, each by more than any stated margin, and it's otherwise too close to tell if one is within that margin. Signs are counted likewise. A percentage is null where the mean size is within the margin. Agreement between methods doesn't show that they're right.", "quantities": [{"quantity": "the barrier from the lowest earlier minimum on the surface to the saddle, in eV"}, {"quantity": "the largest rise on the whole way from the reactants to the products, any desorption included, in eV"}, {"quantity": "the saddle's energy from the gas, in eV"}, {"quantity": "the adsorption energy, in eV", "methods_and_checks": ["Plane-wave PAW DFT on slabs in VASP 6.6.1, with no zero-point terms. A learned potential proposed the structures, r²SCAN+rVV10 converged them, and any other method is a single point on those. Where 17 saddles from the same search were set against experiments, mostly for small molecules on silicon and metals, r²SCAN+rVV10's energy from the gas was off by 0.38 eV on average (70% of their mean size), and too low in 16. Against seven measured activation energies of eliminations from silanes, halodisilanes and germanes in the gas, r²SCAN+rVV10 with zero-point terms was off by 0.18 eV on average (8%), and missed our mark on the changes between like reactions (0.28 eV off, or about 100% of their mean size). On those molecules ωB97M-V (7%) and CCSD(T) (5%) met our marks. The highest step of one atom's removal didn't predict the measured activation energies of eight whole etches of Si and SiO₂, and missed our mark. Three of those, all by halogens or their atoms, had a stage for which no path to a stable product was found, and the other five were off by 0.8 eV on average (about 80%). These checks, and any counts of repeated searches, are from calculations in our DFT code, another code. The quickest 26 of 28 steps that were searched afresh in both codes had the same sort of outcome, though in one a search found only a part of the path. Their r²SCAN+rVV10 barriers and other energies differed by a mean 0.018 eV (under 2%), and by at most 0.05 eV but for two reaction energies (0.13 and 0.28 eV), whose searches probably found different products. The other 2 weren't compared. RPBE has no dispersion term, so can put a state that dispersion binds, as it does a large adsorbed molecule, far too high. The methods' agreement is therefore also counted without it. A value “on a cluster” is a hybrid's on the slab, corrected to the named method on a cluster that is cut from it, and so isn't independent of that hybrid's."], "agreement": {"margin": 0.03, "all methods but CCSD(T) on a cluster and RPBE and ωB97M-V on a cluster": {"on_each_pair's_order": {"agree": 3, "disagree": 0, "too_close_to_tell": 7}}, "all methods": {"on_each_pair's_order": {"agree": 1, "disagree": 0, "too_close_to_tell": 9}}, "HSE06-D3(BJ) against r²SCAN+rVV10": {"on_each_pair's_order": {"agree": 3, "disagree": 0, "too_close_to_tell": 7}, "mean_difference": 0.114, "mean_absolute_difference_as_percent_of_the_mean_size": 37.3}, "rev-vdW-DF2 against r²SCAN+rVV10": {"on_each_pair's_order": {"agree": 3, "disagree": 0, "too_close_to_tell": 7}, "mean_difference": 0.084, "mean_absolute_difference_as_percent_of_the_mean_size": 27.5}, "RPBE against r²SCAN+rVV10": {"on_each_pair's_order": {"agree": 1, "disagree": 0, "too_close_to_tell": 9}, "mean_difference": 0.354, "mean_absolute_difference_as_percent_of_the_mean_size": 115.7}, "ωB97M-V on a cluster against r²SCAN+rVV10": {"on_each_pair's_order": {"agree": 3, "disagree": 0, "too_close_to_tell": 7}, "mean_difference": 0.084, "mean_absolute_difference_as_percent_of_the_mean_size": 27.5}, "CCSD(T) on a cluster against r²SCAN+rVV10": {"on_each_pair's_order": {"agree": 0, "disagree": 0, "too_close_to_tell": 6}, "mean_difference": 0.112, "mean_absolute_difference_as_percent_of_the_mean_size": 37.8}}}, {"quantity": "the reaction energy, in eV", "methods_and_checks": ["Plane-wave PAW DFT on slabs in VASP 6.6.1, with no zero-point terms. A learned potential proposed the structures, r²SCAN+rVV10 converged them, and any other method is a single point on those. Where 17 saddles from the same search were set against experiments, mostly for small molecules on silicon and metals, r²SCAN+rVV10's energy from the gas was off by 0.38 eV on average (70% of their mean size), and too low in 16. Against seven measured activation energies of eliminations from silanes, halodisilanes and germanes in the gas, r²SCAN+rVV10 with zero-point terms was off by 0.18 eV on average (8%), and missed our mark on the changes between like reactions (0.28 eV off, or about 100% of their mean size). On those molecules ωB97M-V (7%) and CCSD(T) (5%) met our marks. The highest step of one atom's removal didn't predict the measured activation energies of eight whole etches of Si and SiO₂, and missed our mark. Three of those, all by halogens or their atoms, had a stage for which no path to a stable product was found, and the other five were off by 0.8 eV on average (about 80%). These checks, and any counts of repeated searches, are from calculations in our DFT code, another code. The quickest 26 of 28 steps that were searched afresh in both codes had the same sort of outcome, though in one a search found only a part of the path. Their r²SCAN+rVV10 barriers and other energies differed by a mean 0.018 eV (under 2%), and by at most 0.05 eV but for two reaction energies (0.13 and 0.28 eV), whose searches probably found different products. The other 2 weren't compared. RPBE has no dispersion term, so can put a state that dispersion binds, as it does a large adsorbed molecule, far too high. The methods' agreement is therefore also counted without it. A value “on a cluster” is a hybrid's on the slab, corrected to the named method on a cluster that is cut from it, and so isn't independent of that hybrid's."], "agreement": {"margin": 0.03, "all methods but CCSD(T) on a cluster and RPBE and ωB97M-V on a cluster": {"on_each_pair's_order": {"agree": 10, "disagree": 0}}, "all methods": {"on_each_pair's_order": {"agree": 9, "disagree": 1}}, "HSE06-D3(BJ) against r²SCAN+rVV10": {"on_each_pair's_order": {"agree": 10, "disagree": 0}, "mean_difference": 0.198, "mean_absolute_difference_as_percent_of_the_mean_size": 14.4}, "rev-vdW-DF2 against r²SCAN+rVV10": {"on_each_pair's_order": {"agree": 10, "disagree": 0}, "mean_difference": 0.152, "mean_absolute_difference_as_percent_of_the_mean_size": 11.0}, "RPBE against r²SCAN+rVV10": {"on_each_pair's_order": {"agree": 9, "disagree": 1}, "mean_difference": 0.208, "mean_absolute_difference_as_percent_of_the_mean_size": 49.1}, "ωB97M-V on a cluster against r²SCAN+rVV10": {"on_each_pair's_order": {"agree": 10, "disagree": 0}, "mean_difference": -0.004, "mean_absolute_difference_as_percent_of_the_mean_size": 4.4}, "CCSD(T) on a cluster against r²SCAN+rVV10": {"on_each_pair's_order": {"agree": 6, "disagree": 0}, "mean_difference": 0.02, "mean_absolute_difference_as_percent_of_the_mean_size": 11.1}}}]}